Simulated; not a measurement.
{"formula": "Ti2Ir3Pt3", "space_group": "Pmmm", "property": "electric field gradients and quadrupole couplings", "method": {"name": "r²SCAN", "program": "dft", "known_error": "These runs use's own PAW data, which differ from the ground state's."}, "notes": ["The gradients are for atoms at rest. Vzz is the tensor's principal value of largest size. A coupling is the size of eQVzz/h, for the isotope's tabulated quadrupole moment Q (Stone, IAEA, INDC(NDS)-0833, 2021). A site's number counts its element's sites in the structure's order.", "Spin–orbit coupling is left out, which can move the gradients at and beside Ir and Pt. In our tests it moved some heavy elements' by next to nothing, and Bi's in Bi₂Se₃ by over half."], "caution": "Some of these results are doubtful; see the notes after them.", "values": {"sites": {"Ti": {"Vzz_1e21_V_per_m2": 0.68, "asymmetry": 0.91, "isotope": "49Ti", "quadrupole_coupling_size_MHz": 4.06, "highest_NQR_line_MHz": 0.794}, "Ir1": {"Vzz_1e21_V_per_m2": 5.67, "asymmetry": 0.78, "Vzz_axis": "along c", "isotope": "191Ir", "quadrupole_coupling_size_MHz": 112, "highest_NQR_line_MHz": 61.3}, "Ir2": {"Vzz_1e21_V_per_m2": -5.89, "asymmetry": 0.02, "Vzz_axis": "along b", "isotope": "191Ir", "quadrupole_coupling_size_MHz": 116, "highest_NQR_line_MHz": 58.1}, "Ir3": {"Vzz_1e21_V_per_m2": 4.3, "asymmetry": 0.12, "Vzz_axis": "along c", "isotope": "191Ir", "quadrupole_coupling_size_MHz": 84.8, "highest_NQR_line_MHz": 42.5}, "Pt1": {"Vzz_1e21_V_per_m2": 6.96, "asymmetry": 0.48}, "Pt2": {"Vzz_1e21_V_per_m2": 3.93, "asymmetry": 0.39}}}, "structure": {"cell": {"a": 3.878, "b": 3.925, "c": 7.668}, "sites": [["Ti", "2q", 0, 0, 0.2452], ["Ir", "1b", 0.5, 0, 0], ["Ir", "1d", 0.5, 0, 0.5], ["Ir", "1e", 0, 0.5, 0], ["Pt", "1g", 0, 0.5, 0.5], ["Pt", "2t", 0.5, 0.5, 0.2483]], "relaxed_in": "r²SCAN", "starting_structure": "a calculated one from the Alexandria database"}, "ground_state": {"method": "r²SCAN", "program": "dft", "energy_above_hull_meV_per_atom": 3, "magnetic_order": "none"}, "notes_on_the_results": {"notes": ["At Ir3, a coarser mesh of k-points changes the gradient by 7%.", "By Löwdin's projections in the DFT code, Ir1's d orbitals hold 7.96 electrons, and dxy + dx²−y² − (dxz + dyz)/2 − dz² is −0.04, with z along the axis of Vzz; Ir2's d orbitals hold 8.01 electrons, and dxy + dx²−y² − (dxz + dyz)/2 − dz² is +0.07, with z along the axis of Vzz; Ir3's d orbitals hold 7.95 electrons, and dxy + dx²−y² − (dxz + dyz)/2 − dz² is −0.06, with z along the axis of Vzz. These counts move charge from anions to cations, so they compare only between sites with like neighbours, and to about 0.03 electron. A positive imbalance makes Vzz more positive, but uneven p orbitals, which aren't counted, often outweigh it.", "The gradient at Pt1 and Pt2 is what is left of large parts that cancel.", "The gradient at Ir1, Ir2 and Ir3 is less sure than the known error says.", "At Ti, Pt1 and Pt2, a coarser mesh of k-points may change the gradient by up to a quarter, or by 0.04 × 10²¹ V/m² where it is small.", "We haven't compared a gradient at Pt1 and Pt2 with measurement, so the known error doesn't cover it.", "Where the asymmetry is near 1, Vzz's sign and axis say little."]}, "run_times": {"this_property": ["r²SCAN single point with electric field gradients (8 atoms, 3,360 k-points): 2.8 min on 4 vCPUs (Intel Xeon).", "r²SCAN single point with electric field gradients on a coarser k-mesh as a check (8 atoms, 1,568 k-points): 1.7 min on 4 vCPUs (Intel Xeon).", "r²SCAN single point (8 atoms, 800 k-points): 36 s on 4 vCPUs (AMD EPYC).", "Together these used 21 vCPU-minutes."]}}